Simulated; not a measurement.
{"formula": "Fe7Si4O16", "space_group": "P2_1/c", "property": "orbital make-up of the electronic states", "method": {"name": "r²SCAN+U (U = 2.5 eV on Fe), with Löwdin's projections of the states", "program": "our DFT code", "known_error": "In our tests on eleven compounds of Cr to Ni, VASP's U, which acts on other orbitals than our DFT code's, gave the d states 1 to 9 points more of the valence edge, in one made the lowest empty state another band's, and moved the d states' centre up by up to 0.4 eV and the anion's p down by up to 0.6 in the five where those were compared, while another choice of orbitals often changes a share by 10 to 60% of itself."}, "notes": ["Our DFT code projects the states on free atoms' orbitals, made orthogonal by Löwdin's method, and our own script averages over energy, so counts and shares are approximate.", "A shell's centre is the mean energy of the middle 80% of its filled states, over all its element's atoms, and its marks are the means around their 10% and 90% points. Its count includes its share of the bonds, so a formally empty shell has one too.", "What a shell has below the lowest energy that is counted, as in the 2s bands of N, O and F, is left out, so its count can be short.", "Energies are from the valence-band top, and states are counted down to −12 eV. A shell may have gaps between its marks, so its centre is a mean and needn't be a level. Weight in a distant band can pull a mark far out, and the centre too.", "The U lowers the filled states of the shell that it acts on and raises the empty ones, so these figures depend on its size.", "The shares of the highest filled and the lowest empty state are means over any states that are degenerate with them. Those within 0.3 eV can differ, since a flatter band nearby can outweigh that state.", "The rest of the states lies in shells that aren't named, such as most elements' outer s, or in no orbital, as between the atoms. Most metals' empty p shells aren't projected on, so their neighbours' counts and shares take in part of that weight.", "The remaining notes are on the crystal's structure and ground state.", "In our tests on oxides, the gap in r²SCAN with a U missed measured ones by 0.5 eV on average, and was about as often too wide as too narrow.", "r²SCAN+U can choose the wrong magnetic order, or give one to a crystal that really has none."], "caution": "The crystal's structure or ground state is in some doubt; see the notes after the results.", "structure": {"cell": {"a": 11.859, "b": 4.844, "c": 10.32, "beta": 90.85}, "sites": [["Fe", "2a", 0, 0, 0], ["Fe", "4e", 0.1262, 0.0182, 0.2807], ["Fe", "4e", 0.2648, 0.5026, 0.5047], ["Fe", "4e", 0.3809, 0.501, 0.2271], ["Si", "4e", 0.1299, 0.5687, 0.0976], ["Si", "4e", 0.3795, 0.0611, 0.4034], ["O", "4e", 0.0215, 0.7094, 0.1682], ["O", "4e", 0.129, 0.2333, 0.0913], ["O", "4e", 0.1289, 0.7102, 0.9529], ["O", "4e", 0.2408, 0.7099, 0.1692], ["O", "4e", 0.2731, 0.2262, 0.3306], ["O", "4e", 0.371, 0.7302, 0.3932], ["O", "4e", 0.3737, 0.1724, 0.5526], ["O", "4e", 0.4815, 0.1987, 0.3198]], "relaxed_in": "r²SCAN+U (U = 2.5 eV on Fe)", "starting_structure": "a calculated one from the Materials Project"}, "values": {"filled_shells": {"Fe 3d": {"electrons_per_atom": 6.0, "centre_eV": -4.35, "lower_mark_eV": -8.1, "upper_mark_eV": -0.8}, "Si 3p": {"electrons_per_atom": 0.9, "centre_eV": -6.06, "lower_mark_eV": -7.7, "upper_mark_eV": -3.5}, "O 2p": {"electrons_per_atom": 5.2, "centre_eV": -4.59, "lower_mark_eV": -7.4, "upper_mark_eV": -2.2}}, "shares_within_0.3_eV_of_the_valence_band_top_percent": {"Fe 3d": 92, "O 2p": 6, "the rest": 1}, "shares_within_0.3_eV_of_the_conduction_band_bottom_percent": {"Fe 3d": 91, "O 2p": 7, "Si 3p": 1, "the rest": 1}, "shares_of_the_highest_filled_state_percent": {"Fe 3d": 90, "O 2p": 8, "the rest": 1}, "shares_of_the_lowest_empty_state_percent": {"Fe 3d": 93, "O 2p": 5, "Si 3p": 1, "the rest": 1}}, "ground_state": {"method": "r²SCAN+U", "program": "our DFT code", "energy_above_hull_meV_per_atom": 19, "magnetic_order": "antiferromagnetic"}, "notes_on_the_results": {"notes": ["The remaining notes are on the crystal's structure and ground state.", "The electrons with a U may settle in several states, and this is the lowest that a search found in this cell."]}, "run_times": {"this_property": ["Our DFT code, r²SCAN+U single point with density of states (54 atoms, 45 k-points, 360-point k-mesh for the density of states, spin-polarised): 9.4 min on 16 vCPUs (AMD EPYC)."]}}